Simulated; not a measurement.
{"layers_of": "CH3", "formula": "CH3", "series": "Only the coverage changes.", "face": "Al₃Ti(110)", "about": "Part of a network of reactions for the thermal atomic layer deposition of Al3Ti on itself. The slab was cut from the crystal at rev-vdW-DF2's lattice (a = 3.833, c = 8.610 Å), and is 8.1 Å thick, with its lowest 57% of atoms held and Al outermost. In rev-vdW-DF2 it had the lowest surface energy of 23 endings of 9 low-index faces that aren't polar, each in its smallest cell, at chemical potentials midway between those of the film's equilibria with its two neighbouring solids. In rev-vdW-DF2's tests of this slab with Cl, CO and an adatom, a finer k-mesh than the energies' moved an energy of adsorption by up to 0.03 eV (1.9%), a wider cell (where the site was the same) by 0.007 eV (0.5%), and more held layers by 0.07 eV (4.5%), where the percentages are of those energies' mean size.", "method": "Plane-wave PAW DFT in our DFT code. rev-vdW-DF2 made the structures and vibrations, from starts that learned potentials proposed, and r²SCAN+rVV10, optB88-vdW and RPBE are single points on those structures. optB88-vdW is close kin to rev-vdW-DF2, so their agreement shows little. RPBE has no dispersion, so it binds large fragments too weakly, to the slab and to each other. A star marks what is adsorbed. Energies are electronic, with no zero-point energy unless they say so. PET-MAD ran with D3 dispersion. The slab is Al66Ti18, with its lowest 48 atoms held, in a cell of 1.40 nm² by 25 Å, with a dipole correction. Its k-mesh is 2×2 shifted for structures and 3×3 shifted for energies, which are extrapolated from a Gaussian smearing of 0.2 eV. Each energy had a search for lower electronic states. rev-vdW-DF2's also tested for a magnet, and the other methods have spin only where it found one. Each layer is the lowest that was found with every copy whole and touching the slab, and with no atom of the slab over about 1.8 Å from its site. It has to repeat with the cell, so an order that doesn't fit is missed. Copies may not come within bonding distance, of about 1.25 single bonds, except by metal, Si or B atoms, or as bare P. Nothing here tests a layer against breaking up, or against a compound of the film.", "known_errors": ["Against 9 binding energies of H, O and small molecules on Ru, Rh and Ir, derived from measurements, the mean absolute error was 0.33 eV (29% of the mean size) in rev-vdW-DF2, 0.49 (43%) in r²SCAN+rVV10, 0.33 (29%) in optB88-vdW and 0.29 (25%) in RPBE. In rev-vdW-DF2, all of them were too strong. RPBE's error is mostly that of NH₃ and two alkanes, which it binds too weakly or not at all. In rev-vdW-DF2, 7 differences between them of over 0.2 eV (0.61 on average) were 25% off, and 100% had the right sign. So rev-vdW-DF2 missed our pass mark (0.2 eV and 25%, with differences under 50% off and 85% right in sign). Trends between faces are barely tested. No measured case had a halogen, a precursor or a large ligand, or was on Mo or a compound.", "Against the 7 densest layers seen in vacuum on Ru and Rh, the mean absolute error was 0.10 of a layer (17% of the mean size) in rev-vdW-DF2, 0.14 (23%) in r²SCAN+rVV10, 0.10 (17%) in optB88-vdW and 0.08 (14%) in RPBE. Ours end where one more molecule binds by under 30 kT, partly at assumed temperatures, and Cl's and Br's were 56% and 31% too dense in rev-vdW-DF2, though slow sticking may limit the measured ones. Against 2 measured falls of binding with coverage on Ru, the mean absolute error was 0.18 eV (41% of the mean size) in rev-vdW-DF2, 0.15 (34%) in r²SCAN+rVV10, 0.18 (40%) in optB88-vdW and 0.07 (16%) in RPBE. So rev-vdW-DF2 met our pass mark (20% in the layers, and 0.2 eV and 50% in the falls). No measured case was of a large ligand, or on Mo or a compound.", "For 42 random fragments and faces, a search twice as long from another seed differed by 0.010 eV a copy on average over 216 counts (4% of their mean change with coverage), and 0.24 at worst, where no atom of the slab had moved by over 0.8 Å. Where one had, it was 0.037 eV a copy on average over 69 counts (11% of their mean change with coverage), and 0.23 at worst.", "In 54 random cases with no spin in the narrower cells, VASP's r²SCAN+rVV10 gave the changes in a copy's mean energy with coverage within 0.011 eV of this program's on average (2.4% of their mean size), and 0.05 eV at worst."], "search": "At each count the learned potential PET-MAD began 80 to 96 relaxations, of ordered and random arrangements and of changes to the lowest. Another learned potential also ranked the lowest, with short anneals. DFT relaxed up to 7 of each count, and a lower one may exist.", "reaction": "CH3(g) → CH3*", "how_to_read": "A further copy's energy is the mean for those added since the row before. Structures have z from the clean slab's highest atom, and leave out H. Distances between copies leave out H. Only the last listed copy vibrates, with everything else still, and it needn't be a typical one.", "clean_face_in_rev-vdW-DF2": {"sides_Å": [[10.84, 0.0], [-2.71, 12.91]], "repeats_of_its_smallest_cell": 6, "work_function_eV": 4.3, "highest_atoms_Å": "Ti 2.71 0.00 -1.28; Ti 8.13 0.00 -1.28; Ti 5.42 4.30 -1.28; Ti 0.00 4.30 -1.28; Ti 2.71 8.61 -1.28; Ti 8.13 8.61 -1.28; Al 5.42 0.00 -1.10; Al 0.00 0.00 -1.10; Al 8.13 4.30 -1.10; Al 2.71 4.30 -1.10; Al 5.42 8.61 -1.10; Al 0.00 8.61 -1.10; Al 4.06 2.15 0.00; Al 9.49 2.15 0.00; Al 6.78 6.46 0.00; Al 1.36 6.46 0.00; Al 4.07 10.76 0.00; Al -1.36 10.76 0.00; Al 6.78 2.15 0.00; Al 1.35 2.15 0.00; Al -1.36 6.46 0.00; Al 4.07 6.46 0.00; Al 6.78 10.76 0.00; Al 1.36 10.76 0.00"}, "layers": [{"copies": 1, "per_nm²": 0.7, "each_further_copy_eV": {"rev-vdW-DF2": -1.94, "r²SCAN+rVV10": -1.76, "optB88-vdW": -1.95, "RPBE": -1.61, "range": "0.34 eV, 19% of their mean size (0.19 eV without RPBE)", "signs": "agree"}, "in_rev-vdW-DF2": {"copies_by_their_bonds": {"C to 1 Al": 1}, "bonds_to_the_slab_Å": {"C–Al": "2.01"}, "mean_bader_charge_e": -0.71, "work_function_eV": 4.41, "largest_move_of_a_slab_atom_Å": 0.3, "the_last_copy's_wavenumbers_cm-1": "49 67 87 453 599 628 1142 1389 1393 2917 2993 3006", "structure_Å": "C 4.01 10.76 2.31"}}, {"copies": 6, "per_nm²": 4.3, "each_further_copy_eV": {"rev-vdW-DF2": -1.99, "r²SCAN+rVV10": -1.82, "optB88-vdW": -2.01, "RPBE": -1.64, "range": "0.37 eV, 20% of their mean size (0.19 eV without RPBE)", "signs": "agree"}, "mean_of_all_copies_eV": {"rev-vdW-DF2": -1.98, "r²SCAN+rVV10": -1.81, "optB88-vdW": -2.0, "RPBE": -1.64}, "in_rev-vdW-DF2": {"copies_by_their_bonds": {"C to 1 Al": 6}, "bonds_to_the_slab_Å": {"C–Al": "2.01"}, "to_the_nearest_other_copy_Å": "4.35 to 4.38", "mean_bader_charge_e": -0.69, "work_function_eV": 4.76, "largest_move_of_a_slab_atom_Å": 0.31, "the_last_copy's_wavenumbers_cm-1": "24 76 82 455 607 628 1144 1387 1394 2920 2994 3008", "structure_Å": "C 4.07 10.83 2.29; C 9.52 6.47 2.31; C -1.42 10.82 2.29; C 9.49 2.09 2.29; C 4.02 6.46 2.31; C 4.14 2.09 2.29"}}, {"copies": 8, "per_nm²": 5.7, "each_further_copy_eV": {"rev-vdW-DF2": -1.81, "r²SCAN+rVV10": -1.69, "optB88-vdW": -1.82, "RPBE": -1.23, "range": "0.59 eV, 36% of their mean size (0.13 eV without RPBE)", "signs": "agree"}, "mean_of_all_copies_eV": {"rev-vdW-DF2": -1.94, "r²SCAN+rVV10": -1.78, "optB88-vdW": -1.95, "RPBE": -1.53}, "in_rev-vdW-DF2": {"copies_by_their_bonds": {"C to 1 Al": 8}, "bonds_to_the_slab_Å": {"C–Al": "2.01 to 2.02"}, "to_the_nearest_other_copy_Å": "3.27 to 4.46", "work_function_eV": 4.78, "largest_move_of_a_slab_atom_Å": 0.29, "the_last_copy's_wavenumbers_cm-1": "104 176 238 440 603 634 1135 1384 1394 2935 3018 3025", "structure_Å": "C 3.60 6.03 2.18; C 4.08 10.81 2.30; C 9.88 6.31 2.19; C -1.31 10.71 2.29; C 0.98 2.37 2.19; C 4.15 1.49 2.09; C 7.24 2.57 2.18; C 6.70 7.08 2.10"}}, {"per_nm²": 7.1, "each_further_copy_eV": {"rev-vdW-DF2": -1.8, "r²SCAN+rVV10": -1.68, "optB88-vdW": -1.79, "RPBE": -1.1, "range": "0.70 eV, 44% of their mean size (0.12 eV without RPBE)", "signs": "agree"}, "mean_of_all_copies_eV": {"r²SCAN+rVV10": -1.76, "optB88-vdW": -1.92, "RPBE": -1.45}, "in_rev-vdW-DF2": {"bonds_to_the_slab_Å": {"C–Al": "2.02 to 2.04"}, "to_the_nearest_other_copy_Å": "3.17 to 3.29", "work_function_eV": 4.74, "largest_move_of_a_slab_atom_Å": 0.26, "the_last_copy's_wavenumbers_cm-1": "162 181 277 440 618 646 1142 1386 1396 2917 2996 3014", "structure_Å": "C -0.88 10.40 2.19; C 3.71 10.62 2.19; C 9.39 5.83 2.09; C 4.50 5.10 1.34; C 0.98 2.25 2.21; C 7.25 2.36 2.18; C 9.57 -1.44 2.07; C 4.13 1.43 2.05; C 1.65 6.71 2.17; C 6.62 7.39 2.01"}}, {"per_nm²": 8.6, "each_further_copy_eV": {"rev-vdW-DF2": -1.51, "r²SCAN+rVV10": -1.39, "optB88-vdW": -1.47, "RPBE": -0.61, "range": "0.90 eV, 72% of their mean size (0.12 eV without RPBE)", "signs": "agree"}, "mean_of_all_copies_eV": {"r²SCAN+rVV10": -1.7, "RPBE": -1.31}, "in_rev-vdW-DF2": {"bonds_to_the_slab_Å": {"C–Al": "2.01 to 2.03"}, "to_the_nearest_other_copy_Å": "3.09 to 3.20", "mean_bader_charge_e": -0.69, "work_function_eV": 4.63, "largest_move_of_a_slab_atom_Å": 0.4, "the_last_copy's_wavenumbers_cm-1": "211 250 362 457 599 669 1198 1295 1398 2665 2992 3049", "structure_Å": "C 1.62 5.88 2.19; C 6.48 6.60 2.16; C 12.22 2.54 2.17; C 4.32 1.49 2.11; C 6.44 3.55 1.22; C 9.59 7.10 2.06; C 11.93 10.21 2.13; C 9.68 12.15 1.18; C 4.01 11.39 2.05; C 7.06 10.55 2.19; C 9.09 1.90 2.18; C 3.75 7.90 1.19"}}, {"copies": 14, "each_further_copy_eV": {"rev-vdW-DF2": -1.25, "r²SCAN+rVV10": -1.04, "optB88-vdW": -1.27, "RPBE": -0.37, "range": "0.90 eV, 92% of their mean size (0.23 eV without RPBE)", "signs": "agree"}, "mean_of_all_copies_eV": {"rev-vdW-DF2": -1.76, "r²SCAN+rVV10": -1.6, "optB88-vdW": -1.76, "RPBE": -1.17}, "in_rev-vdW-DF2": {"copies_by_their_bonds": {"C to 1 Al and 1 Ti; H to 1 Ti": 2}, "bonds_to_the_slab_Å": {"C–Al": "2.00 to 2.11", "C–Ti": "2.42", "H–Ti": "2.00 to 2.01"}, "to_the_nearest_other_copy_Å": "3.02 to 3.24", "mean_bader_charge_e": -0.7, "work_function_eV": 4.58, "largest_move_of_a_slab_atom_Å": 0.68, "the_last_copy_is_bonded": "C to 1 Al", "the_last_copy's_wavenumbers_cm-1": "229 271 345 429 627 649 1161 1396 1408 2986 3060 3066", "structure_Å": "C 3.76 2.33 2.16; C 9.18 2.32 2.17; C 1.11 10.99 2.27; C 6.54 11.01 2.29; C 6.63 7.24 2.34; C 1.21 7.24 2.35; C 1.08 3.84 0.95; C 6.50 3.83 0.95; C 6.46 0.82 2.15; C 1.05 0.82 2.15; C 3.78 9.56 1.27; C 9.18 9.55 1.26; C 9.35 5.91 2.06; C 3.93 5.91 2.06"}}, {"copies": 16, "per_nm²": 11.4, "mean_of_all_copies_eV": {"rev-vdW-DF2": -1.61, "r²SCAN+rVV10": -1.46, "optB88-vdW": -1.6, "RPBE": -0.98}, "in_rev-vdW-DF2": {"copies_by_their_bonds": {"C to 1 Al and 1 Ti; H to 1 Ti": 3, "C to 2 Al and 1 Ti; H to 1 Ti (×2)": 1}, "bonds_to_the_slab_Å": {"C–Al": "1.99 to 2.14", "C–Ti": "2.34 to 2.64", "H–Ti": "1.95 to 2.10"}, "to_the_nearest_other_copy_Å": "2.94 to 3.16", "mean_bader_charge_e": -0.74, "work_function_eV": 4.42, "largest_move_of_a_slab_atom_Å": 1.37, "the_last_copy_is_bonded": "C to 1 Al", "the_last_copy's_wavenumbers_cm-1": "214 298 420 441 627 648 1152 1409 1432 2982 3061 3085", "structure_Å": "C 6.56 1.59 2.15; C -1.68 11.24 2.12; C 6.95 9.23 1.25; C 1.48 2.06 2.15; C 3.79 0.55 0.98; C -0.51 5.50 0.56; C 4.49 3.69 1.23; C 1.25 10.63 2.15; C -1.11 7.74 2.86; C 7.30 5.87 2.09; C 4.31 6.73 2.13; C 1.49 5.24 2.76; C 1.72 7.92 1.11; C 4.29 10.56 2.15; C 9.17 -0.42 1.08; C 9.23 2.82 2.02"}}, {"copies": 18, "per_nm²": 12.9, "mean_of_all_copies_eV": {"rev-vdW-DF2": -1.46, "r²SCAN+rVV10": -1.29, "optB88-vdW": -1.47, "RPBE": -0.82}, "in_rev-vdW-DF2": {"copies_by_their_bonds": {"C to 1 Al": 11, "C to 1 Al; H to 1 Ti": 4, "C to 2 Al and 1 Ti; H to 1 Al; H to 1 Ti": 1, "C to 2 Al": 1, "C to 1 Al and 1 Ti; H to 1 Ti": 1}, "bonds_to_the_slab_Å": {"C–Al": "1.99 to 2.29", "C–Ti": "2.35 to 2.46", "H–Al": "1.90", "H–Ti": "1.87 to 2.15"}, "to_the_nearest_other_copy_Å": "2.97 to 3.22", "mean_bader_charge_e": -0.78, "work_function_eV": 4.47, "largest_move_of_a_slab_atom_Å": 1.75, "the_last_copy_is_bonded": "C to 1 Al and 1 Ti; H to 1 Ti", "the_last_copy's_wavenumbers_cm-1": "245 297 391 419 552 728 1192 1244 1381 2495 2652 3029", "structure_Å": "C 4.45 0.65 3.01; C 4.11 9.30 2.87; C 9.81 0.74 2.79; C 4.43 3.07 0.90; C 10.36 3.06 0.73; C 1.30 7.44 1.23; C -1.22 11.70 1.17; C 7.00 7.39 0.94; C 1.88 1.86 2.16; C 4.14 6.32 2.06; C 6.65 4.98 3.10; C -1.40 9.11 2.86; C 1.54 4.84 2.84; C 9.48 6.01 2.03; C 1.45 10.64 2.08; C 7.20 2.16 2.01; C 6.67 10.70 2.03; C 6.62 -0.53 0.33"}}, {"copies": 19, "per_nm²": 13.6, "mean_of_all_copies_eV": {"rev-vdW-DF2": -1.41, "r²SCAN+rVV10": -1.24, "optB88-vdW": -1.42, "RPBE": -0.76}, "in_rev-vdW-DF2": {"copies_by_their_bonds": {"C to 2 Al": 2, "C to 1 Al and 1 Ti; H to 1 Ti": 2, "C to 2 Al and 1 Ti": 1, "C to 2 Al and 1 Ti; H to 1 Ti (×2)": 1, "C to 2 Al; H to 1 Ti": 1}, "bonds_to_the_slab_Å": {"C–Al": "1.99 to 2.52", "C–Ti": "2.36 to 2.64", "H–Ti": "2.06 to 2.14"}, "to_the_nearest_other_copy_Å": "2.84 to 3.32", "work_function_eV": 4.28, "largest_move_of_a_slab_atom_Å": 1.72, "the_last_copy_is_bonded": "C to 1 Al and 1 Ti; H to 1 Ti", "the_last_copy's_wavenumbers_cm-1": "216 309 420 478 662 709 1203 1333 1414 2735 2892 3028", "structure_Å": "C 4.13 2.40 2.10; C 9.72 10.88 2.30; C 0.20 5.98 0.73; C 6.50 8.14 2.84; C 1.63 4.11 2.76; C 4.26 11.09 2.65; C 1.54 9.29 0.83; C 10.25 7.96 3.10; C 9.63 2.64 2.25; C 2.61 7.28 3.04; C -1.29 14.18 1.41; C 5.20 5.83 0.85; C 7.59 10.31 0.51; C 6.72 3.62 2.99; C 9.70 -0.45 2.88; C 8.38 5.97 1.89; C 7.06 1.11 1.00; C 1.51 12.32 2.87; C 4.40 9.14 0.22"}}], "denser_layers": "With 20 copies DFT's relaxations left no such layer: a copy broke up (1 start). So the last row is where the search ended, and a real layer may saturate before or after it.", "lower_structures": ["In rev-vdW-DF2, with 10 in the cell, a start in which one of the slab's atoms left its site ended 0.38 eV a cell lower, so that layer is at best metastable.", "In rev-vdW-DF2, with 12 in the cell, a start in which one of the slab's atoms left its site ended 0.73 eV a cell lower, so that layer is at best metastable.", "In rev-vdW-DF2, with 14 in the cell, a start in which one of the slab's atoms left its site ended 1.59 eV a cell lower, so that layer is at best metastable.", "In rev-vdW-DF2, with 16 in the cell, a start in which one of the slab's atoms left its site ended 1.52 eV a cell lower, so that layer is at best metastable.", "In rev-vdW-DF2, with 18 in the cell, a start in which a copy broke up ended 0.97 eV a cell lower, so that layer is at best metastable.", "In rev-vdW-DF2, with 19 in the cell, a start in which one of the slab's atoms left its site ended 4.25 eV a cell lower, so that layer is at best metastable."], "whether_the_methods_agree_on_further_copies": {"margin_eV": 0.05, "on_each_member's_sign": {"agree": 6, "disagree": 0}, "on_each_pair's_order": {"agree": 13, "disagree": 0, "too_close_to_tell": 2}}, "doubts": ["Some of these results are doubtful; see the notes after them."], "notes_on_the_results": {"doubts": ["With 16, 18, 19 in the cell, atoms of the slab move by up to 1.8 Å, which the listed structures don't show. So those energies include a lifting of atoms or a rebuilding of the face, which wasn't searched for itself. They can lie several eV a cell above the lowest, so no further copy's energy is listed between such a row and the next."]}, "run_times": ["a search for a fragment's layers with the learned potential PET-MAD (172 atoms): 10,396 s on 16 vCPUs (AMD EPYC).", "anneals by molecular dynamics, and relaxations with a learned potential, and not DFT, 10 runs (88 to 164 atoms): 34 to 132 s each on one shared H100.", "relaxations with a learned potential, and not DFT, 10 runs (88 to 164 atoms): 1 to 4 s each on one shared H100.", "rev-vdW-DF2 relaxation of a slab in our DFT code, 40 runs (84 to 164 atoms): 22 to 855 s each on 16 vCPUs (AMD EPYC).", "rev-vdW-DF2 single point on a slab in our DFT code, with a search for lower electronic states, 11 runs (84 to 160 atoms): 16 to 335 s each on 16 vCPUs (AMD EPYC).", "r²SCAN+rVV10 single point on a slab in our DFT code, with a search for lower electronic states, 10 runs (84 to 160 atoms): 87 to 186 s each on 16 vCPUs (AMD EPYC).", "optB88-vdW single point on a slab in our DFT code, with a search for lower electronic states, 10 runs (84 to 160 atoms): 23 to 74 s each on 16 vCPUs (AMD EPYC, Intel Xeon).", "RPBE single point on a slab in our DFT code, with a search for lower electronic states, 10 runs (84 to 160 atoms): 21 to 59 s each on 16 vCPUs (AMD EPYC).", "rev-vdW-DF2 force constants of an adsorbate by finite differences in our DFT code, 9 runs (88 to 160 atoms): 348 to 476 s each on 16 vCPUs (AMD EPYC)."]}